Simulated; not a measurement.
{"molecule": "OsOF3", "what": "The cross section and rate for the ionisation of trifluorooxoosmium by electrons, with its polarisability, in the gas", "formula": "F3OOs", "about": "Each species is calculated as one molecule in vacuum, in its lowest form found. Molecules are chosen to fill series, and some have never been made.", "series": ["The ions of MOF3, in the gas", "The ions of OsOFₙ, in the gas"], "method": {"structure": "The lowest form found of the neutral, a doublet, from starts that the learned potential OrbMol-v2 proposed. It was relaxed in ωB97X-D3(BJ), in PySCF.", "cross_section": "The binary-encounter-Bethe (BEB) model of Kim and Rudd (Phys. Rev. A 50, 3954), a formula with no fitted constant, on the binding and kinetic energies of Hartree–Fock orbitals from PySCF 2.15.1. Those are in def2-TZVP. The level with the largest share (92%) of the orbital that ωB97X-D3(BJ)'s ion lacks is moved to ωB97M-V's vertical ionisation energy, as is any that lies above that, and the others keep Hartree–Fock's energies, which are often too deep. The rates depend strongly on those levels, so they're rougher than the peak. It's the total over all the ions that a collision gives, but leaves out excitation followed by autoionisation. Orbitals of like energies are listed together. Atoms beyond Ne have that basis uncontracted, and SBKJC core potentials, after Huo and Kim (Chem. Phys. Lett. 319, 576). Ionisation from those cores is left out.", "on_G₀W₀'s_levels": "The same sum, on ωB97X-D3(BJ)'s orbitals in that basis, with their binding energies from PySCF's G₀W₀ (density-fitted, by analytic continuation), and with no level moved. Each estimates a band of the photoelectron spectrum, without spin–orbit coupling, though beyond about 20 eV a real band often breaks up into satellites. Levels that DFT puts deeper than 40 eV only keep DFT's energies, and are marked so. A level's make-up is Löwdin's, in the free atoms' orbitals. Each spin has levels of its own, which only roughly stand for the ion's multiplets.", "dipole_and_polarisability": "ωB97M-V without its VV10 term, in PySCF, with all electrons in x2c-TZVPPall and diffuse functions. The polarisability is the electronic part alone, from the dipole in small static fields."}, "checks_against_measurements": ["On 1 measured peak cross section of a transition metal's compound, BEB on Hartree–Fock's levels is off by 0.30 Å² (2.0%), but that is too few to judge. BEB on G₀W₀'s levels is off by 9.7%.", "The rates, and the cross sections away from the peak, aren't checked.", "On 23 measured first photoelectron bands of transition metals' compounds (mostly closed shells), G₀W₀ is off by a mean of 0.25 eV (2.6%) and at most 0.7 eV, which passes the limit of 5% that was set beforehand. Their deeper levels aren't checked.", "On 16 measured polarisabilities (of hydrides, halides, three metallocenes and OsO4), ωB97M-V is off by a mean of 0.31 Å³ (3.6%), which passes the limit of 6% that was set beforehand, as do its trends. It had no case like this one, so this counts as unchecked."], "doubts": ["Some of these results are doubtful; see the notes after them."], "vertical_ionisation_energy_eV": {"ωB97M-V": 11.52, "PBE0-D3(BJ)": 11.28, "r²SCAN-D4": 11.0, "B2GP-PLYP-D3(BJ)": 11.65, "CCSD(T)": 11.37}, "Hartree–Fock_orbitals_[binding_eV,kinetic_eV,electrons]": [[13.1, 57.2, 1, "moved to the ionisation energy"], [13.9, 58.9, 1], [14.5, 81.5, 1], [15.2, 73.5, 1], [16.2, 61.7, 1], [16.6, 89.6, 1], [17.3, 84.5, 4], [17.9, 81.0, 4], [18.4, 81.6, 2], [18.8, 79.2, 2], [19.5, 68.7, 1], [20.4, 70.1, 2], [20.8, 71.9, 2], [21.5, 63.6, 2], [21.7, 71.7, 2], [36.3, 81.8, 1], [40.2, 90.4, 1], [42.7, 106.3, 4], [43.3, 102.4, 2], [66.0, 57.3, 2], [67.8, 56.2, 1], [70.0, 56.5, 3], [112.2, 43.2, 1], [114.8, 42.7, 1], [564.7, 794.6, 2], [715.7, 1013.4, 6]], "BEB_cross_section_Å²": {"12 eV": 0.0152, "15 eV": 0.146, "20 eV": 0.864, "30 eV": 3.24, "50 eV": 5.9, "70 eV": 7.06, "100 eV": 7.66, "200 eV": 7.12, "500 eV": 4.75, "1000 eV": 3.04}, "its_peak": {"eV": 116, "Å²": 7.71}, "BEB_rate_coefficient_for_Maxwellian_electrons_m³_per_s": {"kT = 2 eV": {"value": 2.6e-17, "with_the_methods'_highest_and_lowest_ionisation_energies": [2.5e-17, 3.2e-17]}, "kT = 3 eV": {"value": 3.5e-16, "with_the_methods'_highest_and_lowest_ionisation_energies": [3.5e-16, 3.9e-16]}, "kT = 5 eV": {"value": 3.8e-15, "with_the_methods'_highest_and_lowest_ionisation_energies": [3.8e-15, 4e-15]}, "kT = 10 eV": {"value": 3.1e-14, "with_the_methods'_highest_and_lowest_ionisation_energies": [3.1e-14, 3.1e-14]}}, "on_G₀W₀'s_levels": {"G₀W₀_levels_[binding_eV,kinetic_eV,electrons,make-up]": [[11.2, 55.4, 1, "61% Os 5d"], [11.6, 56.0, 1, "59% Os 5d"], [11.6, 81.9, 1, "60% Os 5d, 39% F 2p"], [14.5, 88.6, 2, "79% F 2p"], [15.1, 81.3, 6, "72% F 2p, 23% O 2p"], [15.5, 73.7, 1, "67% F 2p, 28% O 2p"], [15.8, 81.9, 2, "79% F 2p"], [16.1, 84.1, 3, "90% F 2p"], [16.4, 72.2, 1, "75% F 2p, 23% Os 5d"], [17.1, 64.2, 1, "34% O 2p, 33% Os 5d"], [17.2, 64.2, 1, "35% Os 5d, 32% F 2p"], [17.4, 69.0, 1, "60% F 2p, 38% Os 5d"], [18.1, 76.0, 2, "62% F 2p"], [18.4, 61.0, 2, "42% F 2p, 38% Os 5d"], [18.9, 75.2, 2, "50% F 2p, 24% Os 5d"], [31.6, 86.0, 2, "80% O 2s"], [36.9, 106.9, 5, "91% F 2s"], [37.6, 103.8, 1, "86% F 2s"], [60.6, 57.3, 3, "99% Os 5p", "DFT's"], [62.2, 56.5, 3, "97% Os 5p", "DFT's"], [102.1, 43.7, 2, "98% Os 5s", "DFT's"], [526.8, 793.9, 2, "100% O 1s", "DFT's"], [674.6, 1012.9, 6, "100% F 1s", "DFT's"]], "BEB_cross_section_Å²": {"12 eV": 0.0512, "15 eV": 0.351, "20 eV": 1.84, "30 eV": 4.79, "50 eV": 7.83, "70 eV": 9.04, "100 eV": 9.56, "200 eV": 8.64, "500 eV": 5.65, "1000 eV": 3.58}, "its_peak": {"eV": 106, "Å²": 9.57}, "BEB_rate_coefficient_for_Maxwellian_electrons_m³_per_s": {"kT = 2 eV": 6.3e-17, "kT = 3 eV": 7.4e-16, "kT = 5 eV": 6.7e-15, "kT = 10 eV": 4.6e-14}, "agreement": "Its first level, at 11.18 eV, is 3% below ωB97M-V's vertical ionisation energy without its spin–orbit shift. Its peak is 24% above that on Hartree–Fock's levels, and its rate at kT = 3 eV is 110% above theirs."}, "in_ωB97M-V": {"dipole_moment_D": 1.14, "mean_polarisability_Å³": 6.39}, "atoms_in_ωB97X-D3(BJ)_Å": "Os 0.000 0.000 0.000; O 0.163 -1.539 -0.557; F 0.472 1.781 0.130; F 0.912 -0.172 1.599; F -1.269 0.610 -1.198", "notes_on_the_results": {"doubts": ["In the reference determinant of B2GP-PLYP-D3(BJ), OsOF3⁺ at the neutral's structure is a mixture of spins (⟨S²⟩ is 2.34, against 2.00 for a pure triplet), which makes B2GP-PLYP-D3(BJ) less sure."]}, "run_times": ["ωB97X-D3(BJ) relaxations of a neutral species, with its vibrations, and its single points in four functionals and with spin–orbit coupling, and its ions at that structure, its Hartree–Fock orbitals and its dipole in small fields, in PySCF (5 atoms): 1,518 s on 4 vCPUs (AMD EPYC).", "ωB97X-D3(BJ) single points of a neutral and its cation, with the neutral's Hartree–Fock orbitals and G0W0 levels, in PySCF (5 atoms): 59 s on 4 vCPUs (AMD EPYC)."]}